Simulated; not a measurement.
{"formula": "Cs2PbCeSe4", "space_group": "P2/m", "property": "effective masses", "method": {"name": "r²SCAN+rVV10 without spin–orbit coupling or phonons, as the bare bands' conductivity masses, averaged over each edge's carriers at 300 K", "program": "The DFT code and BoltzTraP2 26.3.1"}, "notes": ["A carrier's mass is the harmonic mean over directions.", "The distance to the next band is the least at one k-point, among the states within 0.1 eV of the edge.", "Spin–orbit coupling on its heavy atoms can change the masses markedly.", "Values are capped at 50 mₑ. A heavier mass is only rough, and the interpolation's noise can make it far too light.", "Coordinates of k are in the reciprocal axes of the conventional cell.", "The remaining notes are on the crystal's structure and ground state.", "r²SCAN leaves the 4f electron of trivalent Ce at the Fermi level, which can make an insulator a metal. A partly filled 4f shell has several states in r²SCAN, and a calculation can end in one that is up to 0.1 eV per atom above the lowest.", "Without spin–orbit coupling, the gap in r²SCAN+rVV10 of a compound of Pb, Bi or Po can be far wider than the real one, as it is in PbTe and Bi₂Te₃.", "With spin–orbit coupling a gap in r²SCAN+rVV10 is usually too narrow, so it needn't be nearer the real one than the gap without."], "caution": "Some of these results are doubtful; see the notes after them.", "structure": {"cell": {"a": 7.611, "b": 4.375, "c": 8.603, "beta": 106.71}, "sites": [["Cs", "1a", 0, 0, 0], ["Cs", "1e", 0.5, 0.5, 0], ["Pb", "1f", 0, 0.5, 0.5], ["Ce", "1g", 0.5, 0, 0.5], ["Se", "2m", 0.2538, 0, 0.6917], ["Se", "2n", 0.2869, 0.5, 0.3123]], "relaxed_in": "r²SCAN+rVV10", "starting_structure": "a calculated one from the Alexandria database"}, "values": {"electron_mass_mₑ": 21, "electron_masses_by_direction_mₑ": {"along b": 7.2, "at 4° from [101]": "over 50", "at 3° from [10−1]": "over 50"}, "electron_density_of_states_mass_mₑ": 21, "effective_density_of_conduction_states_at_300_K_per_cm3": 2.4e+21, "conduction_bottom_at": "zone-boundary point k = (0.5, 0.5, 0)", "distance_to_the_next_conduction_band_eV": 0.01, "hole_mass_mₑ": 0.91, "hole_masses_by_direction_mₑ": {"at 6° from a": 0.46, "along b": 1.3, "at 6° from the normal to the ab plane": 2.7}, "hole_density_of_states_mass_mₑ": 1.3, "effective_density_of_valence_states_at_300_K_per_cm3": 3.7e+19, "valence_top_at": "zone-boundary point k = (0.5, 0, 0)", "distance_to_the_next_valence_band_eV": 0.49}, "ground_state": {"method": "r²SCAN+rVV10", "program": "dft", "energy_above_hull_meV_per_atom": 11, "magnetic_order": "none"}, "notes_on_the_results": {"notes": ["Electrons, whose edge lies at the zone-boundary point k = (0.5, 0.5, 0): 7.20 mₑ along b, 260 at 4° from [101] and 1600 at 3° from [10−1], with a harmonic mean of 20.9. Their density-of-states mass, with all bands and valleys, is 20.7 mₑ. At the edge's own wavevector, the next band lies 0.03 eV higher. Among the states within 0.1 eV of the edge, that vertical distance falls to about 0.01 eV.", "HSE06 puts the conduction bottom at zone-boundary point k = (0, 0.5, 0.5), so the electrons' masses may differ from these.", "HSE06 puts the valence top at zone-boundary point k = (0, 0.5, 0.5), so the holes' masses may differ from these.", "The gap of these bands, 0.59 eV, is well under HSE06's with spin–orbit coupling, 1.14, so their edges may be other states than the real ones, or have other shapes.", "The conduction band may be cerium's 4f, which r²SCAN misplaces.", "A check of the slopes at some points suggests that the interpolation makes the electrons about 8% too heavy.", "The remaining notes are on the crystal's structure and ground state.", "Its Ce comes out tetravalent, with no moment, which is doubtful in a compound without N, O, F or Cl: in our tests Ce was trivalent in all 30 such compounds that had a gap and a measured structure, though most of their formulas ask for that. So the real crystal, if it exists, may have moments on Ce, and then a narrower gap or none, whatever the method's usual error."], "on_the_method": {"known_error": "We have no test on bands as narrow as its electrons', whose masses depend strongly on the functional, and whose real carriers often hop as small polarons."}}, "run_times": {"this_property": ["r²SCAN+rVV10 single point with band energies, 6 runs (8 atoms, 96 k-points): from 6 s (bands at 77 k-points) to 21 s (bands at 284 k-points) on 16 vCPUs, summing to 66 s.", "r²SCAN+rVV10 single point with band energies (8 atoms, 96 k-points, bands at 1 k-point): 19 s on 4 vCPUs (Intel Xeon).", "BoltzTraP2, band interpolation and Boltzmann transport (8 atoms, 8 bands, 650 irreducible k-points): 49 s on 4 vCPUs (AMD EPYC).", "Together these used 22 vCPU-minutes."]}}